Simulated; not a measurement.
{"layers_of": "TiCp", "formula": "TiC5H5", "series": "Only the coverage changes.", "abbreviations": {"Cp": "cyclopentadienyl, C5H5"}, "face": "C49-TiSi₂(021)", "about": "Part of a network of reactions for the thermal atomic layer deposition of TiSi2 on itself. The slab was cut from the crystal at rev-vdW-DF2's lattice (a = 3.537, b = 13.585, c = 3.572 Å), and is 8.6 Å thick, with its lowest 56% of atoms held and Si outermost. In rev-vdW-DF2 it had the lowest surface energy, by only 0.1%, of 34 endings of 9 low-index faces that aren't polar, each in its smallest cell, at chemical potentials midway between those of the film's equilibria with its two neighbouring solids. In rev-vdW-DF2's tests of this slab with Cl, CO and an adatom, a finer k-mesh than the energies' moved an energy of adsorption by up to 0.010 eV (0.7%), a wider cell (where the site was the same) by 0.01 eV (0.8%), and more held layers by 0.04 eV (3.3%), where the percentages are of those energies' mean size. By rev-vdW-DF2's static energies this ending would take up more Si even at the film's Si-poor limit, so a lone fragment here binds to a face that would probably be partly covered. The solid TiSi2 of a cycle's reactions is the usual form, against which this one's static energy is -0.015 eV an atom in rev-vdW-DF2. The film is taken to be this form of the crystal, though it may grow in another, or be amorphous.", "method": "Plane-wave PAW DFT in our DFT code. rev-vdW-DF2 made the structures and vibrations, from starts that learned potentials proposed, and r²SCAN+rVV10, optB88-vdW and RPBE are single points on those structures. optB88-vdW is close kin to rev-vdW-DF2, so their agreement shows little. RPBE has no dispersion, so it binds large fragments too weakly, to the slab and to each other. A star marks what is adsorbed. Energies are electronic, with no zero-point energy unless they say so. PET-MAD ran with D3 dispersion. The slab is Ti42Si84, with its lowest 70 atoms held, in a cell of 1.90 nm² by 27.5 Å, with a dipole correction. Its k-mesh is 2×2 shifted for structures and 2×2 shifted for energies, which are extrapolated from a Gaussian smearing of 0.2 eV. Each energy had a search for lower electronic states. rev-vdW-DF2's also tested for a magnet, and the other methods have spin only where it found one. Each layer is the lowest that was found with every copy whole and touching the slab, and with no atom of the slab over about 1.8 Å from its site. It has to repeat with the cell, so an order that doesn't fit is missed. Copies may not come within bonding distance, of about 1.25 single bonds, except by metal, Si or B atoms, or as bare P. Nothing here tests a layer against breaking up, or against a compound of the film. The cell holds only a few copies, and some counts can't pack evenly in it. So where the binding jumps, and by how much, depends on the cell as well as on the ligand. ", "known_errors": ["Against 9 binding energies of H, O and small molecules on Ru, Rh and Ir, derived from measurements, the mean absolute error was 0.33 eV (29% of the mean size) in rev-vdW-DF2, 0.49 (43%) in r²SCAN+rVV10, 0.33 (29%) in optB88-vdW and 0.29 (25%) in RPBE. In rev-vdW-DF2, all of them were too strong. RPBE's error is mostly that of NH₃ and two alkanes, which it binds too weakly or not at all. In rev-vdW-DF2, 7 differences between them of over 0.2 eV (0.61 on average) were 25% off, and 100% had the right sign. So rev-vdW-DF2 missed our pass mark (0.2 eV and 25%, with differences under 50% off and 85% right in sign). Trends between faces are barely tested. No measured case had a halogen, a precursor or a large ligand, or was on Mo or a compound.", "Against the 7 densest layers seen in vacuum on Ru and Rh, the mean absolute error was 0.10 of a layer (17% of the mean size) in rev-vdW-DF2, 0.14 (23%) in r²SCAN+rVV10, 0.10 (17%) in optB88-vdW and 0.08 (14%) in RPBE. Ours end where one more molecule binds by under 30 kT, partly at assumed temperatures, and Cl's and Br's were 56% and 31% too dense in rev-vdW-DF2, though slow sticking may limit the measured ones. Against 2 measured falls of binding with coverage on Ru, the mean absolute error was 0.18 eV (41% of the mean size) in rev-vdW-DF2, 0.15 (34%) in r²SCAN+rVV10, 0.18 (40%) in optB88-vdW and 0.07 (16%) in RPBE. So rev-vdW-DF2 met our pass mark (20% in the layers, and 0.2 eV and 50% in the falls). No measured case was of a large ligand, or on Mo or a compound.", "For 42 random fragments and faces, a search twice as long from another seed differed by 0.010 eV a copy on average over 216 counts (4% of their mean change with coverage), and 0.24 at worst, where no atom of the slab had moved by over 0.8 Å. Where one had, it was 0.037 eV a copy on average over 69 counts (11% of their mean change with coverage), and 0.23 at worst.", "In 54 random cases with no spin in the narrower cells, VASP's r²SCAN+rVV10 gave the changes in a copy's mean energy with coverage within 0.011 eV of this program's on average (2.4% of their mean size), and 0.05 eV at worst."], "search": "At each count the learned potential PET-MAD began 80 to 96 relaxations, of ordered and random arrangements and of changes to the lowest. Another learned potential also ranked the lowest, with short anneals. DFT relaxed up to 4 of each count, and a lower one may exist.", "reaction": "Ti(solid) + 5 CH4(g) → Ti(Cp)* + 7.5 H2(g)", "how_to_read": "A further copy's energy is the mean for those added since the row before. Structures have z from the clean slab's highest atom, and leave out H. Distances between copies leave out H.", "clean_face_in_rev-vdW-DF2": {"sides_Å": [[14.57, 0.0], [-6.48, 13.05]], "repeats_of_its_smallest_cell": 7, "work_function_eV": 4.95, "highest_atoms_Å": "Si -0.21 9.73 -2.32; Si -3.21 11.60 -2.32; Si 0.26 0.41 -2.32; Si 11.82 2.28 -2.32; Si 2.80 7.87 -2.32; Si 8.81 4.14 -2.32; Si 5.80 6.01 -2.32; Si 1.49 12.48 -1.83; Si 4.97 1.30 -1.83; Si 1.96 3.16 -1.82; Si -1.05 5.03 -1.83; Si 4.50 10.62 -1.83; Si 10.51 6.89 -1.82; Si 7.51 8.75 -1.83; Ti 9.35 1.66 -1.30; Ti 6.34 3.52 -1.30; Ti 3.34 5.38 -1.30; Ti 0.33 7.25 -1.30; Ti 5.88 12.84 -1.30; Ti -2.67 9.11 -1.30; Ti 8.88 10.98 -1.30; Ti 2.03 9.99 -1.03; Ti -0.97 11.86 -1.03; Ti 2.50 0.67 -1.03; Ti -0.51 2.54 -1.03; Ti 5.04 8.13 -1.03; Ti 11.05 4.40 -1.03; Ti 8.05 6.26 -1.03; Si 3.37 12.16 -0.28; Si 6.84 0.97 -0.28; Si 3.84 2.84 -0.28; Si 0.83 4.70 -0.28; Si 6.38 10.29 -0.28; Si -2.17 6.56 -0.28; Si 9.39 8.43 -0.28; Si 11.68 2.06 0.00; Si 8.68 3.92 0.00; Si 5.67 5.79 0.00; Si 2.66 7.65 0.00; Si 0.12 0.20 0.00; Si -0.34 9.51 0.00; Si -3.35 11.38 0.00"}, "layers": [{"copies": 1, "per_nm²": 0.5, "each_further_copy_eV": {"rev-vdW-DF2": 2.84, "r²SCAN+rVV10": 3.35, "optB88-vdW": 2.84, "RPBE": 4.14, "range": "1.30 eV, 39% of their mean size (0.51 eV without RPBE)", "signs": "agree"}, "in_rev-vdW-DF2": {"copies_by_their_bonds": {"Ti to 4 Si and 2 Ti": 1}, "bonds_to_the_slab_Å": {"Ti–Si": "2.52 to 2.93", "Ti–Ti": "2.93"}, "mean_bader_charge_e": 0.81, "work_function_eV": 4.65, "largest_move_of_a_slab_atom_Å": 0.14, "structure_Å": "Ti -1.32 4.59 0.76; C -0.84 3.50 2.79; C -2.23 3.77 2.81; C -2.41 5.18 2.80; C -1.12 5.78 2.78; C -0.15 4.74 2.79"}}, {"copies": 2, "per_nm²": 1.1, "each_further_copy_eV": {"rev-vdW-DF2": 2.88, "r²SCAN+rVV10": 3.4, "optB88-vdW": 2.87, "RPBE": 4.2, "range": "1.33 eV, 40% of their mean size (0.53 eV without RPBE)", "signs": "agree"}, "mean_of_all_copies_eV": {"rev-vdW-DF2": 2.86, "r²SCAN+rVV10": 3.37, "optB88-vdW": 2.86, "RPBE": 4.17}, "in_rev-vdW-DF2": {"copies_by_their_bonds": {"Ti to 4 Si and 2 Ti": 2}, "bonds_to_the_slab_Å": {"Ti–Si": "2.52 to 2.93", "Ti–Ti": "2.92 to 2.93"}, "to_the_nearest_other_copy_Å": "4.94", "mean_bader_charge_e": 0.78, "work_function_eV": 4.46, "largest_move_of_a_slab_atom_Å": 0.15, "structure_Å": "Ti -1.31 4.59 0.76; C -0.21 5.13 2.76; C -0.41 3.72 2.78; C -1.81 3.48 2.82; C -2.48 4.73 2.80; C -1.49 5.75 2.77; Ti 7.23 8.32 0.76; C 7.22 9.54 2.76; C 6.05 8.72 2.78; C 6.47 7.37 2.82; C 7.89 7.34 2.80; C 8.36 8.69 2.77"}}, {"copies": 3, "per_nm²": 1.6, "each_further_copy_eV": {"rev-vdW-DF2": 2.89, "r²SCAN+rVV10": 3.4, "optB88-vdW": 2.87, "RPBE": 4.23, "range": "1.36 eV, 41% of their mean size (0.53 eV without RPBE)", "signs": "agree"}, "mean_of_all_copies_eV": {"rev-vdW-DF2": 2.87, "r²SCAN+rVV10": 3.38, "optB88-vdW": 2.86, "RPBE": 4.19}, "in_rev-vdW-DF2": {"copies_by_their_bonds": {"Ti to 4 Si and 2 Ti": 3}, "bonds_to_the_slab_Å": {"Ti–Si": "2.52 to 2.94", "Ti–Ti": "2.92 to 2.93"}, "to_the_nearest_other_copy_Å": "4.95 to 5.02", "mean_bader_charge_e": 0.76, "work_function_eV": 4.32, "largest_move_of_a_slab_atom_Å": 0.15, "structure_Å": "Ti -1.32 4.59 0.75; C -0.14 4.76 2.77; C -0.82 3.52 2.78; C -2.22 3.79 2.81; C -2.40 5.20 2.79; C -1.11 5.80 2.77; Ti 7.22 8.32 0.77; C 7.48 9.51 2.78; C 6.16 8.98 2.80; C 6.26 7.57 2.81; C 7.64 7.22 2.80; C 8.40 8.42 2.79; Ti 4.70 0.85 0.76; C 5.81 1.38 2.76; C 5.58 -0.02 2.79; C 4.18 -0.24 2.83; C 3.53 1.03 2.81; C 4.54 2.03 2.78"}}, {"copies": 4, "per_nm²": 2.1, "each_further_copy_eV": {"rev-vdW-DF2": 3.39, "r²SCAN+rVV10": 3.95, "optB88-vdW": 3.35, "RPBE": 5.04, "range": "1.69 eV, 43% of their mean size (0.60 eV without RPBE)", "signs": "agree"}, "mean_of_all_copies_eV": {"rev-vdW-DF2": 3.0, "r²SCAN+rVV10": 3.52, "optB88-vdW": 2.98, "RPBE": 4.4}, "in_rev-vdW-DF2": {"copies_by_their_bonds": {"Ti to 4 Si and 2 Ti": 4}, "bonds_to_the_slab_Å": {"Ti–Si": "2.49 to 2.95", "Ti–Ti": "2.85 to 3.05"}, "to_the_nearest_other_copy_Å": "3.33 to 4.10", "mean_bader_charge_e": 0.73, "work_function_eV": 4.23, "largest_move_of_a_slab_atom_Å": 0.24, "structure_Å": "Ti 7.05 8.35 0.83; C 7.59 8.58 3.10; C 6.66 7.50 2.98; C 5.42 8.06 2.57; C 5.58 9.45 2.42; C 6.93 9.78 2.74; Ti 1.69 2.73 0.77; C 0.59 2.34 2.81; C 1.76 1.53 2.79; C 2.89 2.39 2.79; C 2.42 3.73 2.79; C 1.00 3.70 2.82; Ti 1.22 12.04 0.77; C 1.81 11.03 2.82; C 0.39 11.14 2.83; C 0.06 12.52 2.79; C 1.27 13.27 2.77; C 2.35 12.34 2.79; Ti 10.38 6.33 0.83; C 10.80 7.16 2.97; C 9.83 6.11 3.11; C 10.46 4.89 2.76; C 11.80 5.16 2.40; C 12.01 6.57 2.54"}}, {"copies": 5, "per_nm²": 2.6, "each_further_copy_eV": {"rev-vdW-DF2": 3.99, "r²SCAN+rVV10": 4.45, "optB88-vdW": 3.92, "RPBE": 5.84, "range": "1.92 eV, 42% of their mean size (0.53 eV without RPBE)", "signs": "agree"}, "mean_of_all_copies_eV": {"rev-vdW-DF2": 3.2, "r²SCAN+rVV10": 3.71, "optB88-vdW": 3.17, "RPBE": 4.69}, "in_rev-vdW-DF2": {"copies_by_their_bonds": {"Ti to 4 Si and 2 Ti": 4, "Ti to 2 Si and 1 Ti": 1}, "bonds_to_the_slab_Å": {"Ti–Si": "2.51 to 2.89", "Ti–Ti": "2.90 to 3.19"}, "to_the_nearest_other_copy_Å": "2.88 to 3.43", "contacts_of_bonding_length_between_copies": {"Ti–Ti": 2}, "mean_bader_charge_e": 0.69, "work_function_eV": 3.98, "largest_move_of_a_slab_atom_Å": 0.26, "structure_Å": "Ti 10.12 6.49 0.83; C 8.68 6.26 2.74; C 10.05 5.97 3.07; C 10.79 7.19 2.93; C 9.89 8.19 2.50; C 8.60 7.60 2.37; Ti 4.21 10.09 0.79; C 3.32 10.82 2.87; C 3.10 9.42 2.77; C 4.37 8.77 2.75; C 5.37 9.78 2.84; C 4.72 11.04 2.91; Ti 4.63 0.82 0.78; C 5.64 0.29 2.87; C 4.41 -0.42 2.79; C 3.35 0.53 2.75; C 3.93 1.83 2.81; C 5.34 1.68 2.87; Ti -1.21 4.49 0.84; C 0.51 3.59 2.33; C -0.74 3.08 2.73; C -1.57 4.18 3.11; C -0.80 5.38 2.95; C 0.48 5.01 2.47; Ti 10.42 3.38 1.86; C 8.76 1.87 2.62; C 8.81 2.91 3.58; C 10.07 2.84 4.22; C 10.81 1.79 3.63; C 10.00 1.18 2.64"}}, {"copies": 6, "per_nm²": 3.2, "each_further_copy_eV": {"rev-vdW-DF2": 4.19, "r²SCAN+rVV10": 4.65, "optB88-vdW": 4.11, "RPBE": 6.13, "range": "2.02 eV, 42% of their mean size (0.54 eV without RPBE)", "signs": "agree"}, "mean_of_all_copies_eV": {"rev-vdW-DF2": 3.36, "r²SCAN+rVV10": 3.87, "optB88-vdW": 3.33, "RPBE": 4.93}, "in_rev-vdW-DF2": {"copies_by_their_bonds": {"Ti to 4 Si and 2 Ti": 4, "Ti to 2 Si and 1 Ti": 2}, "bonds_to_the_slab_Å": {"Ti–Si": "2.48 to 2.93", "Ti–Ti": "2.87 to 3.21"}, "to_the_nearest_other_copy_Å": "2.52 to 3.40", "contacts_of_bonding_length_between_copies": {"Ti–Ti": 3, "C–Ti": 1}, "mean_bader_charge_e": 0.65, "work_function_eV": 3.77, "largest_move_of_a_slab_atom_Å": 0.25, "structure_Å": "Ti 10.13 6.56 0.83; C 8.73 6.38 2.75; C 10.09 6.17 3.12; C 10.78 7.41 2.91; C 9.85 8.35 2.42; C 8.58 7.71 2.32; Ti 4.35 10.12 0.79; C 3.63 11.07 2.86; C 3.75 9.68 3.06; C 5.12 9.32 2.81; C 5.84 10.53 2.52; C 4.91 11.60 2.55; Ti 4.61 0.72 0.82; C 5.67 0.12 2.88; C 4.57 -0.75 2.70; C 3.37 0.03 2.74; C 3.74 1.38 2.95; C 5.16 1.44 3.03; Ti -1.32 4.44 0.81; C 0.34 3.59 2.37; C -0.89 3.01 2.71; C -1.81 4.06 3.03; C -1.10 5.30 2.94; C 0.21 5.01 2.51; Ti 10.38 3.39 1.87; C 8.44 2.24 2.65; C 8.74 3.18 3.66; C 9.99 2.84 4.23; C 10.48 1.69 3.55; C 9.52 1.32 2.58; Ti 4.52 7.10 1.78; C 4.25 6.75 4.17; C 3.10 6.25 3.51; C 3.51 5.16 2.70; C 4.91 5.00 2.84; C 5.37 6.00 3.74"}}, {"copies": 7, "per_nm²": 3.7, "each_further_copy_eV": {"rev-vdW-DF2": 4.67, "r²SCAN+rVV10": 5.2, "optB88-vdW": 4.58, "RPBE": 6.67, "range": "2.09 eV, 40% of their mean size (0.62 eV without RPBE)", "signs": "agree"}, "mean_of_all_copies_eV": {"rev-vdW-DF2": 3.55, "r²SCAN+rVV10": 4.06, "optB88-vdW": 3.5, "RPBE": 5.18}, "in_rev-vdW-DF2": {"copies_by_their_bonds": {"Ti to 4 Si and 2 Ti": 4, "Ti to 2 Si and 1 Ti": 3}, "bonds_to_the_slab_Å": {"Ti–Si": "2.46 to 3.00", "Ti–Ti": "2.85 to 3.25"}, "to_the_nearest_other_copy_Å": "2.55 to 3.19", "contacts_of_bonding_length_between_copies": {"Ti–Ti": 4, "C–Ti": 1}, "mean_bader_charge_e": 0.62, "work_function_eV": 3.7, "largest_move_of_a_slab_atom_Å": 0.23, "structure_Å": "Ti 4.39 10.11 0.88; C 5.44 11.64 2.41; C 4.19 11.26 2.96; C 4.22 9.87 3.23; C 5.48 9.36 2.77; C 6.24 10.48 2.28; Ti 4.52 0.82 0.87; C 4.03 -0.36 2.88; C 2.97 0.57 2.67; C 3.52 1.87 2.79; C 4.90 1.75 3.05; C 5.22 0.38 3.11; Ti 1.36 9.19 1.68; C -0.70 9.11 2.84; C -0.17 10.43 2.92; C 1.00 10.39 3.72; C 1.21 9.05 4.12; C 0.17 8.26 3.57; Ti 10.13 6.50 0.85; C 10.71 7.25 3.01; C 9.82 8.22 2.50; C 8.55 7.60 2.31; C 8.66 6.25 2.70; C 10.00 6.01 3.13; Ti -1.34 4.40 0.83; C 0.28 3.47 2.37; C -0.94 2.87 2.66; C -1.88 3.89 3.01; C -1.17 5.14 2.99; C 0.15 4.88 2.58; Ti 10.32 3.31 1.88; C 8.70 3.11 3.71; C 9.96 2.68 4.22; C 10.37 1.54 3.48; C 9.35 1.26 2.52; C 8.33 2.23 2.67; Ti 4.54 7.20 1.82; C 4.28 6.82 4.20; C 3.14 6.29 3.55; C 3.57 5.25 2.69; C 4.99 5.12 2.82; C 5.42 6.11 3.75"}}, {"copies": 8, "per_nm²": 4.2, "each_further_copy_eV": {"rev-vdW-DF2": 5.23, "r²SCAN+rVV10": 5.69, "optB88-vdW": 5.21, "RPBE": 7.44, "range": "2.23 eV, 38% of their mean size (0.48 eV without RPBE)", "signs": "agree"}, "mean_of_all_copies_eV": {"rev-vdW-DF2": 3.76, "r²SCAN+rVV10": 4.26, "optB88-vdW": 3.72, "RPBE": 5.46}, "in_rev-vdW-DF2": {"copies_by_their_bonds": {"Ti to 4 Si and 2 Ti": 4, "Ti to 2 Si and 1 Ti": 4}, "bonds_to_the_slab_Å": {"Ti–Si": "2.46 to 2.90", "Ti–Ti": "2.85 to 3.21"}, "to_the_nearest_other_copy_Å": "2.42 to 3.18", "contacts_of_bonding_length_between_copies": {"C–Ti": 2, "Ti–Ti": 5}, "mean_bader_charge_e": 0.59, "work_function_eV": 3.54, "largest_move_of_a_slab_atom_Å": 0.28, "structure_Å": "Ti 10.08 6.43 0.82; C 8.57 6.21 2.69; C 9.91 5.83 3.04; C 10.72 7.02 2.95; C 9.90 8.08 2.52; C 8.57 7.58 2.36; Ti -1.30 4.47 0.84; C 0.39 3.60 2.32; C -0.84 3.02 2.68; C -1.73 4.07 3.09; C -0.99 5.30 3.02; C 0.29 5.02 2.52; Ti 4.63 0.83 0.80; C 3.52 1.51 2.68; C 4.50 0.56 3.17; C 5.78 1.07 2.90; C 5.64 2.34 2.29; C 4.26 2.61 2.14; Ti 4.29 10.13 0.77; C 4.97 11.63 2.45; C 3.67 11.18 2.84; C 3.73 9.80 3.08; C 5.07 9.35 2.76; C 5.82 10.51 2.40; Ti -4.51 12.87 1.86; C -4.55 11.36 3.77; C -4.58 12.64 4.36; C -5.74 13.31 3.92; C -6.46 12.43 3.07; C -5.71 11.23 2.97; Ti 4.48 7.17 1.89; C 4.09 7.20 4.42; C 2.98 6.63 3.77; C 3.43 5.45 3.12; C 4.83 5.31 3.35; C 5.24 6.41 4.14; Ti -1.30 10.88 1.70; C -0.62 8.88 2.83; C -1.63 9.44 3.63; C -1.16 10.68 4.14; C 0.15 10.89 3.63; C 0.48 9.78 2.82; Ti 10.40 3.41 1.88; C 8.73 2.90 3.56; C 9.98 2.74 4.22; C 10.70 1.70 3.57; C 9.89 1.22 2.52; C 8.69 1.95 2.51"}}, {"copies": 9, "per_nm²": 4.7, "each_further_copy_eV": {"rev-vdW-DF2": 7.74, "r²SCAN+rVV10": 8.18, "optB88-vdW": 7.64, "RPBE": 10.24, "range": "2.60 eV, 31% of their mean size (0.54 eV without RPBE)", "signs": "agree"}, "mean_of_all_copies_eV": {"rev-vdW-DF2": 4.2, "r²SCAN+rVV10": 4.7, "optB88-vdW": 4.15, "RPBE": 5.99}, "in_rev-vdW-DF2": {"copies_by_their_bonds": {"Ti to 2 Si and 1 Ti": 3, "Ti to 2 Si": 2, "Ti to 4 Si and 2 Ti": 2, "Ti to 2 Si and 2 Ti": 1, "C to 1 Si; Ti to 2 Si and 2 Ti": 1}, "bonds_to_the_slab_Å": {"C–Si": "2.02", "Ti–Si": "2.48 to 2.92", "Ti–Ti": "2.86 to 3.42"}, "to_the_nearest_other_copy_Å": "2.29 to 3.03", "contacts_of_bonding_length_between_copies": {"Ti–Ti": 6, "H–Ti": 3, "C–Ti": 6}, "mean_bader_charge_e": 0.46, "work_function_eV": 3.65, "moment_of_the_cell_μB": 1.04, "largest_move_of_a_slab_atom_Å": 0.33, "structure_Å": "Ti -4.54 12.94 1.64; C -3.46 13.19 3.78; C -3.96 11.87 3.73; C -5.38 11.95 3.72; C -5.74 13.31 3.75; C -4.56 14.08 3.79; Ti -1.40 7.45 1.88; C -3.34 6.77 3.33; C -2.48 7.42 4.24; C -2.25 8.73 3.77; C -3.00 8.90 2.57; C -3.66 7.67 2.30; Ti 3.77 13.84 1.66; C 5.60 12.78 2.73; C 4.69 11.82 2.23; C 3.44 11.99 2.88; C 3.62 13.00 3.88; C 4.94 13.50 3.77; Ti 1.35 8.70 2.13; C 2.49 9.34 4.23; C 1.12 9.18 4.56; C 0.78 7.82 4.37; C 1.94 7.14 3.93; C 2.99 8.08 3.84; Ti 5.65 4.04 1.65; C 4.09 5.29 2.83; C 4.98 4.84 3.84; C 4.93 3.42 3.87; C 4.00 3.00 2.90; C 3.46 4.15 2.28; Ti -1.18 4.55 0.74; C -0.76 5.27 2.82; C -1.66 4.15 2.99; C -0.97 2.99 2.58; C 0.33 3.34 2.16; C 0.47 4.74 2.33; Ti 1.27 12.34 1.40; C -0.89 12.36 2.02; C -0.29 11.46 2.94; C 0.61 12.20 3.74; C 0.54 13.57 3.37; C -0.39 13.67 2.30; Ti 7.19 8.37 0.73; C 5.97 9.00 2.64; C 6.44 7.69 2.88; C 7.85 7.70 2.90; C 8.26 9.04 2.68; C 7.10 9.84 2.52; Ti 7.84 2.14 1.45; C 7.65 4.09 2.77; C 8.06 3.73 4.15; C 9.19 2.98 4.11; C 9.62 2.77 2.70; C 8.93 3.92 1.98"}}], "denser_layers": "With 10 copies PET-MAD's relaxations left no such layer: a copy rose out of contact with the slab (14 starts); two copies came within bonding distance (13 starts); a copy broke up (4 starts); one of the slab's atoms left its site (1 start). DFT didn't try that count. Beyond 8 in the cell further copies bind over 3.5 eV more weakly than a lone one in rev-vdW-DF2, so those rows are forced packings. A real layer may saturate well before that.", "whether_the_methods_agree_on_further_copies": {"margin_eV": 0.05, "on_each_member's_sign": {"agree": 9, "disagree": 0}, "on_each_pair's_order": {"agree": 33, "disagree": 0, "too_close_to_tell": 3}}, "doubts": ["Some of these results are doubtful; see the notes after them."], "notes_on_the_results": {"doubts": ["The layer of 9 had the program's warning on its electronic state: cancelled moments."]}, "run_times": ["a search for a fragment's layers with the learned potential PET-MAD (280 atoms): 9,324 s on 16 vCPUs (AMD EPYC).", "anneals by molecular dynamics, and relaxations with a learned potential, and not DFT, 9 runs (137 to 225 atoms): 121 to 174 s each on one shared H100.", "relaxations with a learned potential, and not DFT, 9 runs (137 to 225 atoms): 1 to 3 s each on one shared H100.", "rev-vdW-DF2 relaxation of a slab in our DFT code, 38 runs (126 to 225 atoms): 64 to 6,061 s each on 16 vCPUs (AMD EPYC, Intel Xeon).", "rev-vdW-DF2 single point on a slab in our DFT code, with a search for lower electronic states, 11 runs (126 to 225 atoms): 142 to 843 s each on 16 vCPUs (AMD EPYC, Intel Xeon).", "r²SCAN+rVV10 single point on a slab in our DFT code, with a search for lower electronic states, 10 runs (126 to 225 atoms): 157 to 4,462 s each on 16 vCPUs (AMD EPYC, Intel Xeon).", "optB88-vdW single point on a slab in our DFT code, with a search for lower electronic states, 10 runs (126 to 225 atoms): 63 to 452 s each on 16 vCPUs (AMD EPYC, Intel Xeon).", "RPBE single point on a slab in our DFT code, with a search for lower electronic states, 10 runs (126 to 225 atoms): 38 to 886 s each on 16 vCPUs (AMD EPYC, Intel Xeon)."]}